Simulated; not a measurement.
{"material": "amorphous SiO₂/largely crystalline HfO₂ with an oxide layer of 75% Ga and 25% Be", "family": "dipole layers between amorphous silica and largely crystalline hafnia", "design": {"dopant": "Be", "codopant": "Ga", "share": 75}, "added_cations_1e14_per_cm2": {"Be": 1.81, "Ga": 5.44}, "method": "Learned potentials made this structure. NEP89 quenched the two films, and PET-MAD relaxed them, and then, with every mass set to 25 u, melted the middle of the stack at 5000 K, held it at 3200 K for 4.5 ps, cooled it to 1400 K in 9 ps and then to 100 K, and relaxed it. r²SCAN at 500 eV (PAW, Γ point, dipole correction) then relaxed it for up to 12 steps, towards 0.12 eV/Å. Atoms tagged 0 stayed where the potentials put them, and those tagged 2 moved as one body. The undoped stacks' and crystalline oxides' values were calculated beforehand in the DFT code, with the same PAW files. A threshold shift is the vacuum step of a blank, which is the same stack with a layer of HfO₂, less this stack's.", "check_against_measurements": "This method missed its check: for six elements, differences between mean shifts were 0.32 V off, where 0.25 was allowed and predicting no change gives 0.44. That supports a large change's direction, and not its size. The other quantities are unchecked. No measured shift was compared for Be. No measured shift was compared for Ga.", "limits": "There is no silicon channel, gate metal or fixed charge, and the layer was put at the interface by hand. The potentials have no explicit long-range electrostatics. PET-MAD's energies favour large dipoles more than r²SCAN's do, so it probably exaggerates differences between layers. The slab's free faces can set its gap. The melt's height is fixed by an assumed volume for each oxide, which the added thickness mostly repeats.", "note": "This is one small glass. Its step scatters from glass to glass by 0.6 to 1.2 V, depending on the layer, so only the mean of many is a prediction. A state's shares are as the DFT code divides it among the atoms, and another division would give other shares.", "zero_of_the_shifts": "The blank only adds HfO₂ to HfO₂, which should shift nothing, yet its vacuum step lies 0.26 ± 0.05 V from that of the stack with no layer, for an unknown cause. So the zero of these shifts is unsure by about that much, and those from the blank were mostly more negative than the measured ones.", "threshold_shift_of_all_cells_V": {"mean": 0.163, "standard_error": 0.08, "cells": 128, "mean_from_the_stack_with_no_layer": 0.428}, "r2SCAN": {"vacuum_step_hafnia_less_silica_eV": -0.894, "slab_gap_eV": 4.02, "highest_filled_state_shares": {"O": 0.95, "Si": 0.0, "Hf": 0.05, "Ga": 0.0, "Be": 0.0}, "lowest_empty_state_shares": {"O": 0.55, "Si": 0.01, "Hf": 0.23, "Ga": 0.2, "Be": 0.0}, "threshold_shift_V": 0.098, "largest_force_left_eV_per_angstrom": 0.093, "dopants": {"Be": {"effective_coordination_number": 3.3, "oxygen_bond_angstrom": 1.62, "share_of_its_oxygens_on_Si": 0.14, "share_of_its_oxygens_on_Hf": 0.86}, "Ga": {"effective_coordination_number": 4.0, "oxygen_bond_angstrom": 1.878, "share_of_its_oxygens_on_Si": 0.11, "share_of_its_oxygens_on_Hf": 0.72}}, "Si_O_Si_bridges": 46, "oxygens_on_one_Si": 4, "O_O_bonds": 0}, "structure_from_the_learned_potentials": {"cell_angstrom": [10.5, 10.5, 28.0], "elements": "O Si O O Si O O O Si O O O Si Si O O Si O O Si Si Si O O O O O O O Si Si O O Si O Si Si O Si O O O O O O O Si O O Si O Si O Si O Si O O O Si O O O Si O O Si Si O O O O O O Hf O O Hf O Hf O Hf O O Hf O O O O O O Hf O O Hf Hf O O Hf O Hf O O O O O O Hf Hf Hf O Hf O Hf Hf O Hf O O O O Hf O O O Hf Hf O O Hf O O O Hf O O Hf O O O Hf O O O O O Ga Ga Ga O O O O O Be O Ga O O Ga Ga Be O", "tags": "1110100111100111100000000110110111001101000010001111101001101001000010112221222212112121221121211111221121111122211211221122122112221211122212211111111111111111111", "positions_angstrom": [[0.302, 8.386, 12.394], [9.697, 9.392, 11.817], [5.993, 6.198, 8.925], [5.727, 4.44, 7.166], [2.917, 8.009, 10.869], [9.86, 3.636, 5.766], [4.069, 10.345, 7.504], [7.602, 7.776, 10.273], [0.63, 1.489, 11.762], [6.835, 3.85, 9.528], [5.525, 5.771, 17.172], [3.89, 1.062, 5.162], [5.192, 7.603, 5.95], [6.054, 0.932, 10.742], [1.257, 5.294, 10.347], [3.266, 5.702, 8.848], [1.747, 6.241, 9.092], [2.062, 2.992, 5.514], [9.553, 6.292, 5.924], [6.739, 4.906, 8.323], [4.602, 10.347, 5.959], [10.162, 10.208, 6.392], [0.714, 2.523, 7.702], [4.682, 3.587, 5.078], [3.867, 2.398, 7.42], [8.275, 9.006, 12.507], [2.174, 1.259, 12.149], [0.279, 1.008, 5.594], [8.9, 2.29, 9.026], [8.496, 8.626, 9.211], [3.622, 2.554, 5.801], [1.801, 7.776, 9.69], [4.748, 1.167, 11.706], [7.008, 8.549, 11.575], [6.201, 0.14, 6.127], [4.479, 6.776, 8.794], [1.764, 5.448, 11.932], [0.551, 1.519, 10.152], [4.22, 1.172, 8.446], [3.155, 0.982, 9.66], [7.399, 4.626, 5.19], [4.439, 8.884, 5.252], [8.222, 4.952, 7.637], [5.248, 6.187, 5.155], [5.657, 1.261, 9.193], [1.017, 6.368, 7.631], [5.783, 4.693, 5.573], [9.318, 7.638, 8.259], [0.211, 7.161, 15.213], [9.716, 4.06, 12.498], [3.082, 9.492, 11.453], [3.296, 0.584, 11.232], [10.127, 0.364, 12.323], [8.778, 4.847, 6.09], [6.353, 9.878, 10.951], [7.301, 9.563, 6.629], [8.658, 9.953, 5.851], [0.209, 2.815, 12.518], [2.556, 6.895, 12.011], [10.303, 7.266, 7.015], [7.319, 1.861, 11.129], [10.142, 0.188, 7.946], [4.367, 7.405, 7.32], [8.024, 3.003, 10.188], [7.586, 9.566, 8.232], [0.325, 8.695, 6.361], [10.347, 1.604, 8.713], [0.586, 2.57, 6.086], [8.895, 4.012, 11.109], [6.732, 8.081, 6.227], [9.503, 9.444, 10.206], [4.33, 7.747, 10.081], [8.718, 9.484, 20.908], [5.218, 6.762, 21.107], [1.719, 8.236, 22.493], [5.249, 0.043, 17.14], [3.46, 1.84, 22.917], [10.465, 0.399, 21.387], [5.211, 4.232, 20.91], [10.465, 5.648, 21.394], [0.27, 4.129, 15.877], [5.22, 8.235, 22.497], [3.554, 5.541, 19.28], [4.772, 2.794, 17.725], [6.966, 0.398, 21.394], [1.317, 8.854, 17.878], [6.964, 1.837, 22.922], [9.942, 9.602, 15.293], [10.468, 9.531, 22.86], [1.716, 6.761, 21.105], [7.444, 8.077, 15.735], [6.586, 1.706, 17.521], [1.715, 1.512, 21.101], [4.68, 8.109, 15.603], [8.712, 2.984, 22.498], [1.704, 0.564, 18.459], [5.783, 3.491, 13.685], [1.851, 2.632, 17.951], [9.568, 5.443, 15.206], [6.841, 8.378, 18.643], [1.713, 2.984, 22.494], [6.971, 9.531, 22.87], [6.985, 2.723, 15.777], [6.952, 5.664, 19.251], [3.468, 7.092, 22.917], [2.532, 0.638, 16.645], [2.001, 6.11, 17.128], [5.32, 4.471, 18.815], [7.47, 6.76, 17.559], [2.027, 7.092, 18.834], [10.465, 1.837, 22.918], [3.466, 5.648, 21.392], [8.717, 6.762, 21.106], [6.132, 7.169, 14.443], [0.494, 4.245, 17.861], [8.715, 1.515, 21.105], [3.823, 6.298, 16.301], [9.15, 8.118, 17.837], [3.47, 9.534, 22.868], [10.469, 7.089, 22.921], [10.323, 0.257, 19.206], [8.531, 9.776, 18.776], [5.223, 9.482, 20.912], [5.216, 1.511, 21.108], [7.012, 3.109, 18.896], [8.719, 8.235, 22.495], [6.965, 5.647, 21.395], [0.416, 5.845, 19.202], [6.703, 0.1, 14.406], [3.465, 0.398, 21.391], [6.956, 4.28, 22.871], [1.722, 9.483, 20.907], [3.453, 0.186, 19.292], [5.212, 2.986, 22.496], [6.844, 0.369, 19.28], [9.028, 5.6, 17.097], [5.087, 9.376, 18.772], [8.707, 4.234, 20.913], [6.97, 7.088, 22.922], [1.713, 4.233, 20.911], [3.835, 10.051, 15.556], [10.458, 4.28, 22.868], [3.461, 4.283, 22.868], [9.647, 3.183, 18.644], [4.495, 5.978, 14.384], [2.788, 4.366, 12.551], [8.052, 9.853, 15.418], [4.05, 4.228, 13.882], [3.276, 2.514, 16.595], [6.096, 7.673, 12.546], [8.12, 0.294, 17.051], [7.287, 5.586, 14.998], [3.393, 4.13, 15.66], [8.724, 4.103, 13.772], [8.439, 3.486, 19.458], [2.338, 9.226, 14.613], [0.711, 8.677, 14.119], [3.849, 7.941, 18.171], [0.262, 5.342, 12.726], [5.977, 1.779, 14.452], [0.014, 8.377, 16.656], [7.088, 4.031, 14.59], [4.221, 1.449, 14.95]]}, "structure_after_r2SCAN": {"cell_angstrom": [10.5, 10.5, 28.0], "elements": "O Si O O Si O O O Si O O O Si Si O O Si O O Si Si Si O O O O O O O Si Si O O Si O Si Si O Si O O O O O O O Si O O Si O Si O Si O Si O O O Si O O O Si O O Si Si O O O O O O Hf O O Hf O Hf O Hf O O Hf O O O O O O Hf O O Hf Hf O O Hf O Hf O O O O O O Hf Hf Hf O Hf O Hf Hf O Hf O O O O Hf O O O Hf Hf O O Hf O O O Hf O O Hf O O O Hf O O O O O Ga Ga Ga O O O O O Be O Ga O O Ga Ga Be O", "tags": "1110100111100111100000000110110111001101000010001111101001101001000010112221222212112121221121211111221121111122211211221122122112221211122212211111111111111111111", "positions_angstrom": [[0.271, 8.526, 12.336], [9.642, 9.505, 11.779], [5.994, 6.201, 8.921], [5.727, 4.44, 7.166], [2.901, 8.063, 10.832], [9.86, 3.636, 5.766], [4.069, 10.345, 7.504], [7.617, 7.785, 10.265], [0.61, 1.577, 11.766], [6.836, 3.858, 9.526], [5.431, 6.144, 17.016], [3.89, 1.062, 5.162], [5.192, 7.603, 5.95], [6.042, 0.976, 10.718], [1.208, 5.355, 10.324], [3.26, 5.712, 8.857], [1.745, 6.274, 9.081], [2.062, 2.992, 5.514], [9.553, 6.292, 5.924], [6.739, 4.906, 8.323], [4.602, 10.347, 5.959], [10.162, 10.208, 6.392], [0.714, 2.523, 7.702], [4.682, 3.587, 5.078], [3.867, 2.398, 7.42], [8.221, 9.093, 12.466], [2.151, 1.301, 12.137], [0.279, 1.008, 5.594], [8.883, 2.27, 9.004], [8.5, 8.637, 9.2], [3.622, 2.554, 5.801], [1.806, 7.823, 9.635], [4.738, 1.193, 11.686], [6.978, 8.614, 11.507], [6.201, 0.14, 6.127], [4.479, 6.776, 8.794], [1.692, 5.544, 11.905], [0.548, 1.576, 10.154], [4.22, 1.172, 8.446], [3.14, 1.012, 9.642], [7.399, 4.626, 5.19], [4.439, 8.884, 5.252], [8.222, 4.952, 7.637], [5.248, 6.187, 5.155], [5.652, 1.315, 9.173], [1.017, 6.368, 7.631], [5.783, 4.693, 5.573], [9.318, 7.638, 8.259], [0.054, 7.442, 15.124], [9.69, 4.132, 12.482], [3.071, 9.542, 11.42], [3.274, 0.632, 11.215], [10.047, 0.485, 12.292], [8.778, 4.847, 6.09], [6.349, 9.92, 10.829], [7.301, 9.563, 6.629], [8.658, 9.953, 5.851], [0.219, 2.909, 12.538], [2.483, 6.986, 11.981], [10.303, 7.266, 7.015], [7.308, 1.891, 11.126], [10.142, 0.188, 7.946], [4.367, 7.405, 7.32], [8.03, 3.007, 10.17], [7.586, 9.566, 8.232], [0.325, 8.695, 6.361], [10.347, 1.604, 8.713], [0.586, 2.57, 6.086], [8.926, 4.013, 11.061], [6.732, 8.081, 6.227], [9.465, 9.52, 10.172], [4.317, 7.766, 10.064], [8.566, 9.906, 20.76], [5.066, 7.183, 20.959], [1.567, 8.658, 22.345], [5.125, 0.389, 16.995], [3.308, 2.262, 22.768], [10.313, 0.821, 21.238], [5.06, 4.654, 20.762], [10.313, 6.07, 21.246], [0.157, 4.448, 15.782], [5.069, 8.657, 22.349], [3.425, 5.945, 19.115], [4.64, 3.139, 17.613], [6.814, 0.819, 21.246], [1.166, 9.229, 17.74], [6.812, 2.259, 22.774], [9.791, 9.881, 15.172], [10.316, 9.953, 22.712], [1.564, 7.183, 20.957], [7.3, 8.363, 15.653], [6.448, 2.07, 17.388], [1.563, 1.934, 20.953], [4.547, 8.427, 15.435], [8.56, 3.406, 22.35], [1.558, 0.898, 18.33], [5.705, 3.751, 13.519], [1.711, 2.973, 17.847], [9.429, 5.714, 15.08], [6.703, 8.773, 18.547], [1.561, 3.405, 22.346], [6.82, 9.953, 22.722], [6.856, 3.008, 15.621], [6.809, 6.039, 19.133], [3.316, 7.513, 22.768], [2.426, 0.982, 16.528], [1.864, 6.488, 16.987], [5.187, 4.844, 18.665], [7.354, 7.147, 17.489], [1.885, 7.47, 18.683], [10.313, 2.258, 22.77], [3.314, 6.07, 21.244], [8.565, 7.184, 20.958], [6.029, 7.406, 14.348], [0.397, 4.602, 17.753], [8.563, 1.936, 20.956], [3.698, 6.662, 16.173], [9.025, 8.469, 17.768], [3.318, 9.955, 22.72], [10.318, 7.511, 22.773], [10.166, 0.658, 19.06], [8.39, 10.161, 18.64], [5.072, 9.904, 20.764], [5.064, 1.932, 20.96], [6.882, 3.512, 18.736], [8.567, 8.657, 22.346], [6.814, 6.069, 21.247], [0.266, 6.248, 19.057], [6.569, 0.352, 14.245], [3.314, 0.82, 21.243], [6.804, 4.701, 22.723], [1.57, 9.904, 20.759], [3.322, 0.575, 19.152], [5.06, 3.407, 22.348], [6.708, 0.777, 19.134], [8.866, 5.961, 16.942], [4.943, 9.761, 18.643], [8.555, 4.656, 20.765], [6.818, 7.509, 22.774], [1.561, 4.654, 20.763], [3.723, 10.386, 15.429], [10.306, 4.701, 22.719], [3.309, 4.704, 22.72], [9.514, 3.595, 18.527], [4.379, 6.246, 14.281], [2.713, 4.471, 12.52], [7.907, 10.144, 15.288], [3.988, 4.467, 13.834], [3.133, 2.831, 16.498], [5.996, 7.798, 12.442], [7.966, 0.623, 16.894], [7.208, 5.829, 14.748], [3.286, 4.444, 15.591], [8.655, 4.208, 13.709], [8.291, 3.916, 19.313], [2.2, 9.532, 14.551], [0.6, 8.939, 14.056], [3.704, 8.35, 18.003], [0.185, 5.454, 12.673], [5.867, 2.042, 14.293], [-0.143, 8.682, 16.547], [7.019, 4.263, 14.407], [4.103, 1.764, 14.783]]}, "run_times": ["melt and quench of 2 cells with the learned potential PET-MAD, 64 runs (163 atoms): 2,956 to 6,486 s each on 4 vCPUs (AMD EPYC).", "r²SCAN relaxation, 128 runs (163 atoms): 114 to 1,093 s each on 16 vCPUs (AMD EPYC, Intel Xeon).", "HSE06 single point, 4 runs (163 atoms): 380 to 1,127 s each on 16 vCPUs (AMD EPYC, Intel Xeon)."]}